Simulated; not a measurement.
{"series": "A molecule breaks one of a surface atom's bonds (the etchant: Br₂; the proton's relay: none; the atom's end groups: F₃; the atom's bonds to the solid: 1; the earlier steps: 2 × F₂; the kind of bond: one to the solid)", "what_changes": "the surface and its site", "about": "These values are gathered from the members' own records, and the series may have further members that aren't given here. A pair of members is compared in the methods that have both. The methods disagree on it if two put it in opposite orders, each by more than any stated margin, and it's otherwise too close to tell if one is within that margin. Signs are counted likewise. A percentage is null where the mean size is within the margin. Agreement between methods doesn't show that they're right.", "quantities": [{"quantity": "the reaction energy, in eV", "methods_and_checks": ["Plane-wave PAW DFT on slabs in the DFT code, with no zero-point terms. A learned potential proposed the structures, r²SCAN+rVV10 converged them, and any other method is a single point on those. Where 17 saddles from the same search were set against experiments, mostly for small molecules on silicon and metals, r²SCAN+rVV10's energy from the gas was off by 0.38 eV on average (70% of their mean size), and too low in 16. Against seven measured activation energies of eliminations from silanes, halodisilanes and germanes in the gas, r²SCAN+rVV10 with zero-point terms was off by 0.18 eV on average (8%), and missed our mark on the changes between like reactions (0.28 eV off, or about 100% of their mean size). On those molecules ωB97M-V (7%) and CCSD(T) (5%) met our marks. The highest step of one atom's removal didn't predict the measured activation energies of eight whole etches of Si and SiO₂, and missed our mark. Three of those, all by halogens or their atoms, had a stage for which no path to a stable product was found, and the other five were off by 0.8 eV on average (about 80%). RPBE has no dispersion term, so can put a state that dispersion binds, as it does a large adsorbed molecule, far too high. The methods' agreement is therefore also counted without it."], "members": [{"member": "Ge(110), with one F on each top Ge atom; site 1; (*Ge)GeF₃; bond to *Ge (a back bond)", "note": "Its own record lists a doubt. A search for the etchant's first reaction there has a record of its own. Earlier steps left its group in a pit, and the value includes the relief of any strain there.", "r²SCAN+rVV10": -2.07, "HSE06-D3(BJ)": -2.26, "rev-vdW-DF2": -2.08, "RPBE": -2.71, "ωB97M-V": -2.07}, {"member": "Ge(111), with one F on each top Ge atom; site 1; (*Ge)GeF₃; bond to *Ge (a back bond)", "note": "Its own record lists a doubt. A search for the etchant's first reaction there has a record of its own. In the surface before the step F76 lies 2.4 Å under Ge46, where it may not get directly from the gas. Earlier steps left its group in a pit, and the value includes the relief of any strain there.", "r²SCAN+rVV10": -1.7, "HSE06-D3(BJ)": -1.78, "rev-vdW-DF2": -1.61, "RPBE": -1.94, "ωB97M-V": -1.69}], "agreement": {"margin": 0.03, "all methods but RPBE": {"on_each_member's_sign": {"agree": 2, "disagree": 0}, "on_each_pair's_order": {"agree": 1, "disagree": 0}}, "all methods": {"on_each_member's_sign": {"agree": 2, "disagree": 0}, "on_each_pair's_order": {"agree": 1, "disagree": 0}}, "HSE06-D3(BJ) against r²SCAN+rVV10": {"on_each_member's_sign": {"agree": 2, "disagree": 0}, "on_each_pair's_order": {"agree": 1, "disagree": 0}, "mean_difference": -0.135, "mean_absolute_difference_as_percent_of_the_mean_size": 7.2, "mean_absolute_difference_in_changes_between_members_as_percent_of_their_mean_size": 29.7}, "rev-vdW-DF2 against r²SCAN+rVV10": {"on_each_member's_sign": {"agree": 2, "disagree": 0}, "on_each_pair's_order": {"agree": 1, "disagree": 0}, "mean_difference": 0.04, "mean_absolute_difference_as_percent_of_the_mean_size": 2.7, "mean_absolute_difference_in_changes_between_members_as_percent_of_their_mean_size": 27.0}, "ωB97M-V against r²SCAN+rVV10": {"on_each_member's_sign": {"agree": 2, "disagree": 0}, "on_each_pair's_order": {"agree": 1, "disagree": 0}, "mean_difference": 0.005, "mean_absolute_difference_as_percent_of_the_mean_size": 0.3, "mean_absolute_difference_in_changes_between_members_as_percent_of_their_mean_size": 2.7}, "RPBE against r²SCAN+rVV10": {"on_each_member's_sign": {"agree": 2, "disagree": 0}, "on_each_pair's_order": {"agree": 1, "disagree": 0}, "mean_difference": -0.44, "mean_absolute_difference_as_percent_of_the_mean_size": 23.3, "mean_absolute_difference_in_changes_between_members_as_percent_of_their_mean_size": 108.1}}}]}